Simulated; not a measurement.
{"formula": "Y3GaN", "space_group": "Pm-3m", "property": "surface energy and work function", "of": {"face": "(1 1 1)", "terminations": ["N, with Y3Ga at 1.37 Å beneath it as cut", "Y3Ga, with N at 1.37 Å beneath it as cut"]}, "method": {"name": "r²SCAN on a slab", "program": "dft", "known_error": "In our r²SCAN tests, work functions were 0.2 eV too low on average and up to 0.7 (37 faces of 16 crystals), and five elements' mean surface energies within 21% of measurement; compounds' are untested."}, "notes": ["The surface stress is rough: in our test on one face of a metal, it went from 0.8 to 1.9 N/m with the mesh and the thickness.", "The cut breaks 15.4 Y–Ga (3.35 Å), 15.4 Y–Y (3.35 Å) and 7.7 Y–N (2.37 Å) bonds per nm², for the two new faces together.", "The slab's two sides differ, so its energy and stress are their means, and any pair of numbers is in the order of the terminations.", "The slab is bare and stoichiometric. A learned potential (PET-OMat) chose its cut and starting positions, from which r²SCAN relaxed it, with its middle held. A reconstruction may have been missed, and no other thickness was tried."], "values": {"mean_surface_energy_J_per_m2": 1.55, "work_function_eV": [4.27, 3.58], "mean_tensile_surface_stress_averaged_over_directions_N_per_m": 0.5, "outer_atoms_move_out_from_slab_middle_A": [{"N": -0.35}, {"Y": 0.1, "Ga": -0.21}]}, "structure": {"cell": {"a": 4.737}, "sites": [["Y", "3c", 0, 0.5, 0.5], ["Ga", "1a", 0, 0, 0], ["N", "1b", 0.5, 0.5, 0.5]], "relaxed_in": "r²SCAN", "starting_structure": "a calculated one, made by putting other elements into a structure from the Materials Project or the Crystallography Open Database and relaxing it with the learned potential PET-OMat", "slab": {"atoms": 30, "thickness_A": 16.4, "surface_cell": {"a": 6.7, "b": 6.7, "gamma": 60.0}}}, "ground_state": {"method": "r²SCAN", "program": "dft", "energy_above_hull_meV_per_atom": 0, "magnetic_order": "none"}, "notes_on_the_results": {"notes": ["Another cut of this face gives 1.52 J/m²."]}, "run_times": {"this_property": ["The learned potential PET-OMat, first guess at the structure, which DFT may not use (5 atoms): 9 s on 4 vCPUs (Intel Xeon).", "The learned potential PET-OMat, screening and relaxations of candidate slabs, 3 runs (at most 112 atoms): from 57 s (1 face) to 2.7 min (7 faces) on 16 vCPUs (AMD EPYC), summing to 5.0 min.", "r²SCAN relaxation in a fixed cell (15 atoms, 64 k-points, cell with vacuum, 4 steps): 41 s on 4 vCPUs (Intel Xeon 6975P-C).", "r²SCAN relaxation in a fixed cell (25 atoms, 48 k-points, cell with vacuum, 5 steps): 5 s on one H100 GPU.", "r²SCAN relaxation in a fixed cell, 2 runs (cell with vacuum, 7 steps): 40 s (30 atoms, 36 k-points) and 1.9 min (60 atoms, 24 k-points) on 16 vCPUs (AMD EPYC).", "r²SCAN single point, 5 runs: from 12 s (5 atoms, 2,016 k-points) to 1.8 min (25 atoms, 108 k-points, cell with vacuum) on 4 vCPUs, summing to 3.6 min.", "r²SCAN single point, 3 runs: from 30 s (10 atoms, 1,080 k-points) to 68 s (60 atoms, 45 k-points, cell with vacuum) on 16 vCPUs (AMD EPYC), summing to 2.1 min.", "Together these used 2.9 vCPU-hours and 5 s of an H100.", "These runs were for 4 cuts of its faces together."]}}